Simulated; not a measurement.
{"property": "XPS core-level shifts at a defect", "host": "α-quartz SiO₂", "formula": "SiO2", "space_group": "P3_221", "defect": "an interstitial Si", "symbol": "Si_i(+2)", "charge": 2, "series": ["Core-level shifts of the host's atoms around native defects in α-quartz SiO₂"], "method": "Every value is calculated by DFT, and not measured, in the plane-wave PAW program VASP 6.6.1. The cell has 144 sites, on a lattice from r²SCAN in our DFT code, with one mean-value k-point, a cutoff of 410 eV and the PAW files O and Si_GW. The start is the lowest state of this charge in an earlier search of many sites, shapes and spins, in r²SCAN and HSE06. Its relaxation is in the meta-GGA r²SCAN, as a closed shell. That state's bonds, charges and core levels are used to choose at most three atoms, within 5.5 Å of the defect. On that structure, r²SCAN, the screened hybrid HSE06 and the GGA PBEsol give each one's binding energy as the difference of two total energies (ΔSCF), without and with a whole core hole. Its electron leaves the cell, the valence electrons relax, and the atoms and the other core electrons are held. The hole has no spin, and there is no spin–orbit coupling. Such an energy holds a constant of the PAW file, so only its shift is given, from a reference in the same supercell. Our own code aligns each cell with the perfect one by its far atoms' core levels, and takes out the potential of a charged defect's images, as Kumagai and Oba's point charges (Phys. Rev. B 89, 195205) in the crystal's calculated static permittivity. Bader charges are from critic2, with the smooth valence density summed in the whole density's basins, so they can differ from all-electron ones. The warm-ups start from neutral atoms' density, which in a charged cell draws a harmless warning from VASP's mixer (BRMIX).", "definitions": "A positive shift is to a higher binding energy. It's that between two peaks of one sample, with one Fermi level, in the limit of few defects. A defect that moves the Fermi level also moves all the peaks together, which isn't counted. A charged defect's own potential is counted, with no screening by free carriers or by a nearby defect of the other sign. The initial-state part is from the Kohn–Sham core level in the ground state, and the screening part is the rest, which is negative where the electrons screen the hole better than at the reference. The final state is the one that an SCF with a closed shell reached, and there are no satellites, widths or intensities. Few atoms lie beside a dilute defect, so a shift doesn't show that its peak could be seen. A small v is a vacancy.", "lab_check": "This method missed its lab check, whose mark was a mean miss of 25%. On 36 shifts of a host's atom with one or two known bonds changed, r²SCAN's mean miss was 0.63 eV, or 56% of the measured shifts' mean size (59% in HSE06 and 52% in PBEsol). Of the 34 that were measured at 0.3 eV or more, it gave 33 the right sign and 1 almost no shift, but it gave the smaller shift of Si–H in silicon the wrong sign. All are lines of O, C, Si, Ge or As, so no metal's line was checked, and none was measured at a lone defect in a bulk crystal. They are of the same bond at a surface, at an interface or in a film, where its strain, screening and charge differ. Our shift was too large in 13 of the 14 where our defect was charged (mostly O–H), and too small in 15 of the 22 where it was neutral. On 6 shifts between two forms of a guest, mostly in heavily doped or implanted samples, r²SCAN's mean miss was 2.55 eV (89%), with every sign right. Most of that miss is from two shifts in SiO₂ between forms of opposite charge, which it made about 2.5 times too large.", "known_error": "In our tests in r²SCAN, a cell about twice as large moved 35 shifts at 16 charged defects by a mean 0.02 eV (1.5% of their mean size) and at most 0.08, and 12 shifts at 6 neutral ones by a mean 0.04 eV (6%) and at most 0.15, at a deep defect in silicon. A cutoff of 600 eV with harder PAW files for the light elements moved 20 shifts by a mean 0.01 eV (0.7%). Like atoms' core levels in the perfect cells differ by up to 0.04 eV, and mostly by under 0.01, so a shift of under 0.1 eV means little. Searching 47 defects again, with three times the random moves, found a state that was over 0.1 eV lower at 5 of their 154 stable charges (3%), all in oxides.", "notes": ["In our tests on a few gas molecules, the frozen core of this PAW file for Si made Si 2p shifts about 10% larger than all-electron ΔSCF's in PySCF with bonds to F or Cl, and about 20% with bonds to O."], "lines": [{"line": "Si 2p", "atom": "Si2", "which": "part of the defect itself, on no site of Si's own or sharing one", "neighbours_in_r²SCAN": "2 O at 1.62 to 1.99 Å", "Bader_charge_in_r²SCAN_e": 1.7, "against": "the line of Si in the perfect crystal", "shift_eV": {"r²SCAN": 0.99, "HSE06": 1.22, "PBEsol": 1.17}, "agreement_between_methods": "The three methods agree on the sign. They span 0.23 eV, or 20% of their mean size.", "parts_in_r²SCAN_eV": {"initial_state": 1.23, "screening": -0.24}, "alignment_and_images_included_in_r²SCAN_eV": 1.49, "reference_sites_in_r²SCAN": [{"neighbours": "4 O at 1.61 to 1.62 Å", "Bader_charge_e": 3.23}]}, {"line": "O 1s", "atom": "O7", "which": "the O whose bonds the defect changes most, or one of several such, which is on or near a site of its own, 1.8 Å from the nearest part of the defect", "neighbours_in_r²SCAN": "3 Si at 1.74 to 1.78 Å", "Bader_charge_in_r²SCAN_e": -1.66, "against": "the line of O in the perfect crystal", "shift_eV": {"r²SCAN": 3.57, "HSE06": 3.63, "PBEsol": 3.48}, "agreement_between_methods": "The three methods agree on the sign. They span 0.15 eV, or 4% of their mean size.", "parts_in_r²SCAN_eV": {"initial_state": 3.92, "screening": -0.35}, "alignment_and_images_included_in_r²SCAN_eV": 1.43, "reference_sites_in_r²SCAN": [{"neighbours": "2 Si at 1.61 to 1.62 Å", "Bader_charge_e": -1.62}]}, {"line": "Si 2p", "atom": "Si1", "which": "of the Si at and around the defect, the one with the largest initial-state shift, which is part of the defect itself, on no site of Si's own or sharing one", "neighbours_in_r²SCAN": "4 O at 1.58 to 1.78 Å", "Bader_charge_in_r²SCAN_e": 3.21, "against": "the line of Si in the perfect crystal", "shift_eV": {"r²SCAN": 2.31, "HSE06": 2.35, "PBEsol": 2.26}, "agreement_between_methods": "The three methods agree on the sign. They span 0.09 eV, or 4% of their mean size.", "parts_in_r²SCAN_eV": {"initial_state": 2.44, "screening": -0.13}, "alignment_and_images_included_in_r²SCAN_eV": 1.49, "reference_sites_in_r²SCAN": [{"neighbours": "4 O at 1.61 to 1.62 Å", "Bader_charge_e": 3.23}]}], "structure_in_r²SCAN": {"shape": "One Si lies between the sites, with 4 O at 1.58 to 1.78 Å. One Si lies between the sites, with 2 O at 1.62 to 1.99 Å. A 4-fold site of Si is empty, 1.56 Å from the Si and 2.38 Å from the Si. Those two atoms are 3.56 Å apart.", "largest_force_eV_per_Å": 0.03, "triplet_above_the_closed_shell_at_this_structure_and_k_point_eV": 2.94, "nearest_and_most_shifted_atoms": {"columns": "atom, x, y and z (Å from the defect's middle), Bader charge (e), and initial-state shift (eV; O 1s and Si 2p) from its own site in the perfect crystal, or for one of the defect's own atoms from its reference", "rows": ["Si1 -1.467 0.339 -0.674 +3.21 +2.44", "Si2 1.917 -0.058 0.339 +1.70 +1.23", "O3 -1.629 0.997 0.758 -1.61 +2.06", "O4 -1.823 -1.206 -0.659 -1.60 +1.87", "O5 -0.043 0.543 -1.371 -1.63 +1.98", "O6 1.193 -0.905 1.510 -1.61 +1.85", "O7 -2.381 1.339 -1.834 -1.66 +3.92", "O8 3.587 0.636 1.165 -1.66 +3.03", "O9 3.542 -1.375 -0.214 -1.63 +2.88", "Si10 4.696 -0.390 0.462 +3.22 +2.23", "O11 -4.410 0.351 -0.690 -1.61 +1.74", "Si12 -4.008 1.741 -1.362 +3.22 +2.17", "Si13 0.874 1.861 -1.723 +3.22 +1.69", "Si14 -1.593 -2.519 -1.623 +3.23 +1.36", "Si15 -1.468 2.005 2.038 +3.23 +1.59", "Si16 1.216 -2.395 2.191 +3.23 +1.30", "Si17 -1.538 1.996 -3.262 +3.21 +2.18"]}, "primitive_cell_Å": ["4.9192 0.0000 0.0000", "-2.4596 4.2602 0.0000", "0.0000 0.0000 5.4160"], "supercell_matrix": [[-2, 1, 0], [-2, -3, 0], [2, 1, 2]], "nearest_image_Å": 13}, "run_times": ["r²SCAN relaxation in VASP, with core levels and a triplet's single point (145 atoms): 958 s on 16 vCPUs (AMD EPYC).", "r²SCAN relaxation of the perfect cell in VASP, with core levels and Bader charges (144 atoms): 271 s on 16 vCPUs (Intel Xeon).", "r²SCAN single point in VASP, and its Bader charges in critic2, 2 runs (144 to 145 atoms): 191 to 193 s each on 16 vCPUs (AMD EPYC).", "r²SCAN single points without a core hole and with each, in VASP, from a semilocal warm-up, 3 runs (144 to 145 atoms): 248 to 615 s each on 16 vCPUs (AMD EPYC, Intel Xeon).", "HSE06 single point without a core hole, in VASP, from a semilocal warm-up, 2 runs (144 to 145 atoms): 552 to 608 s each on 16 vCPUs (AMD EPYC).", "HSE06 single point with a core hole, in VASP, from a semilocal warm-up, 5 runs (144 to 145 atoms): 754 to 1,044 s each on 16 vCPUs (AMD EPYC, Intel Xeon).", "PBEsol single points without a core hole and with each, in VASP, from a semilocal warm-up, 3 runs (144 to 145 atoms): 152 to 386 s each on 16 vCPUs (AMD EPYC).", "PBEsol single point without a core hole, in VASP, from a semilocal warm-up (144 atoms): 74 s on 16 vCPUs (Intel Xeon)."]}